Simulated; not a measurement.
{"formula": "LiGaTe2", "space_group": "I-42d", "property": "electronic permittivity and Born charges", "method": {"name": "HSE06 perturbation theory, with the ions held, on the structure from r²SCAN+rVV10", "program": "dft", "known_error": "In our tests of HSE06 on 19 crystals without moments, the electronic permittivity was typically 2% from the measured one, and at worst 35% too low."}, "notes": ["Those differ slightly, which adds to the error of any difference between the runs, and can by itself fail a check.", "The indices and the reflectance, at normal incidence, hold well below the gap and above the vibrations, and the polarisability is by Clausius and Mossotti's relation. A single permittivity is a mean over directions, and the single index and the reflectance follow from the mean electronic permittivity. The principal indices are listed lowest first, and the birefringence is their spread.", "Tensors have x along a and y in the plane of a and b, and a Born tensor is that of the atom at its site's listed position, with a row for each direction of the field.", "The structure's stability wasn't tested in HSE06.", "The values leave out spin–orbit coupling.", "The remaining notes are on the crystal's structure and ground state.", "The gap in r²SCAN+rVV10 is typically 20 to 30% too narrow, by our tests.", "With spin–orbit coupling a gap in r²SCAN+rVV10 is usually too narrow, so it needn't be nearer the real one than the gap without."], "structure": {"cell": {"a": 6.335, "c": 11.754}, "sites": [["Li", "4a", 0, 0, 0], ["Ga", "4b", 0, 0, 0.5], ["Te", "8d", 0.2654, 0.25, 0.125]], "relaxed_in": "r²SCAN+rVV10", "starting_structure": "a calculated one from the Materials Project"}, "values": {"electronic_permittivity": 6.43, "refractive_index": 2.54, "principal_refractive_indices": [2.505, 2.505, 2.595], "birefringence": 0.09, "reflectance_below_the_gap": 0.189, "electronic_polarisability_Å3_per_formula_unit": 18.1, "electronic_permittivity_tensor": [[6.28, 0, 0], [0, 6.28, 0], [0, 0, 6.73]], "born_charges_e": [{"site": "Li", "mean": 0.99, "tensor": [[1.1, 0.18, 0], [-0.18, 1.1, 0], [0, 0, 0.77]]}, {"site": "Ga", "mean": 2.54, "tensor": [[2.42, -0.63, 0], [0.63, 2.42, 0], [0, 0, 2.77]]}, {"site": "Te", "mean": -1.77, "tensor": [[-1.6, 0, 0], [0, -1.93, 0.34], [0, 0.33, -1.77]]}]}, "ground_state": {"method": "r²SCAN+rVV10", "program": "dft", "energy_above_hull_meV_per_atom": 0, "magnetic_order": "none"}, "notes_on_the_results": {"notes": ["The field's first k-mesh was too coarse, so HSE06's response is from a finer one."]}, "run_times": {"this_property": ["HSE06 single point (8 atoms, 16 k-points): 9 s on 16 vCPUs (AMD EPYC).", "HSE06 DFPT permittivity and Born charges with their ground state (8 atoms, 16 k-points): 4.8 min on 16 vCPUs (AMD EPYC).", "r²SCAN DFPT permittivity and Born charges with their ground state (8 atoms, 16 k-points): 57 s on 4 vCPUs (AMD EPYC).", "r²SCAN DFPT permittivity and Born charges with their ground state (8 atoms, 75 k-points, further k-points of its own for the field's response): 29 s on 4 vCPUs (Intel Xeon 6975P-C).", "HSE06 DFPT permittivity and Born charges with their ground state (8 atoms, 75 k-points, further k-points of its own for the field's response): 73 s on 32 vCPUs (AMD EPYC).", "Together these used 2.1 vCPU-hours."]}}